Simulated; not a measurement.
{"formula": "Am(NO3)(SO4)·3H2O", "space_group": "P2_1/m", "property": "relaxed structure and formation energy", "method": {"name": "r²SCAN+rVV10", "program": "dft", "known_error": "On molecular and organic crystals with hydrogen in our tests, none with a Hubbard U, it put 14 formation energies 0.1 eV per atom below their measured enthalpies, and made volumes 5% too small, on average."}, "notes": ["DFT took every step of the relaxation. No distortion of lower symmetry was looked for, except any that an order of spins or orbitals brings, so the crystal may be unstable against one.", "The values with spin–orbit coupling rest on a further run, with no atom moved and the spins started along c. All the others leave it out. With Pa to Cm we haven't tested the coupling's effect on the formation energy against measurement, and it can differ much between functionals and between programs.", "The hull is built from a list of measured and predicted phases of these elements, in the same method. Most of those were relaxed by a learned potential and then loosely by DFT, which in a few left the potential's cell as it was.", "In our tests the cohesive energies of Th to Cm missed by up to 1 eV per atom.", "The density takes Am's mass number as 243.", "The formation energy leaves out zero-point energy, which matters with so much hydrogen.", "A label such as H1 counts that element's sites, in the structure's order.", "Our list of phases has no other structure of this formula, so none was compared.", "Nearly all the compounds of Am from which the hull is built are copies of like elements' compounds, so a missing competing phase is likelier than usual.", "A partly filled 5f shell has several states in r²SCAN, and a calculation can end in one that is up to 0.1 eV per atom above the lowest, with another gap and another ranking of the magnetic orders. In our tests against measurement, r²SCAN bound trivalent americium too weakly, by about 0.8 eV for each Am atom, and tetravalent by 0.4. So it can make americium divalent where it really isn't.", "The moments on americium are the spins alone, without the orbital moment. In trivalent americium, the usual kind, the orbital moment cancels the spin, so americium may really have no moment.", "Americium has no stable isotope, so this crystal is radioactive.", "With spin–orbit coupling a gap in r²SCAN+rVV10 is usually too narrow, so it needn't be nearer the real one than the gap without.", "r²SCAN+rVV10 can choose the wrong magnetic order, or give one to a crystal that really has none."], "caution": "Some of these results are doubtful; see the notes after them.", "structure": {"cell": {"a": 6.074, "b": 6.972, "c": 8.869, "beta": 93.73}, "sites": [["N", "2e", 0.1761, 0.25, 0.0226], ["H", "4f", 0.0289, 0.0497, 0.2722], ["H", "4f", 0.1066, 0.5864, 0.4048], ["H", "4f", 0.2792, 0.6367, 0.0553], ["Am", "2e", 0.3417, 0.25, 0.7119], ["S", "2e", 0.5013, 0.25, 0.3803], ["O", "2e", 0.0798, 0.25, 0.1402], ["O", "2e", 0.2783, 0.25, 0.4409], ["O", "2e", 0.6805, 0.25, 0.8849], ["O", "2e", 0.6592, 0.25, 0.5165], ["O", "4f", 0.0208, 0.0493, 0.6609], ["O", "4f", 0.2259, 0.0958, 0.9581], ["O", "4f", 0.4726, 0.5784, 0.7136]], "relaxed_in": "r²SCAN+rVV10", "before_relaxation": {"source": "a guess, made by putting other elements into another crystal's structure, with its cell estimated from like compounds, by learned potentials and a fit to DFT's volumes", "space_group": "P2_1/m", "cell": {"a": 6.15, "b": 6.959, "c": 8.91, "beta": 93.67}, "sites": [["N", "2e", 0.1804, 0.25, 0.0321], ["H", "4f", 0.0216, 0.0526, 0.2708], ["H", "4f", 0.1019, 0.5878, 0.3994], ["H", "4f", 0.2855, 0.6354, 0.0537], ["Am", "2e", 0.3447, 0.25, 0.7148], ["S", "2e", 0.514, 0.25, 0.3888], ["O", "2e", 0.0887, 0.25, 0.1513], ["O", "2e", 0.2939, 0.25, 0.4471], ["O", "2e", 0.664, 0.25, 0.8919], ["O", "2e", 0.6671, 0.25, 0.5249], ["O", "4f", 0.024, 0.0515, 0.6658], ["O", "4f", 0.2286, 0.0953, 0.9676], ["O", "4f", 0.4588, 0.5791, 0.7043]]}}, "values": {"formation_energy_eV_per_atom": -1.394, "energy_above_hull_meV_per_atom": 0, "cohesive_energy_eV_per_atom": 4.18, "band_gap_eV": 0.73, "gap_is_direct": true, "least_direct_gap_eV": 0.73, "density_g_per_cm3": 4.03, "volume_Å3_per_atom": 9.86, "magnetic_order": "ferromagnetic", "kind_of_order_is_decided_in_this_method": false, "net_moment_μB_per_formula_unit": 6.0, "formation_energy_with_spin_orbit_eV_per_atom": -1.4, "band_gap_with_spin_orbit_eV": 0.49, "dimensions_of_bonding": 1, "is_polar": false, "nearest_neighbours_Å": {"H–O": 0.97, "N–O": 1.23, "S–O": 1.47, "Am–O": 2.41}, "neighbours": {"N": "3 O (1 at 1.23 and 2 at 1.26 Å)", "H1, H2 and H3": "1 O at 0.97 Å, facing 1 O at 1.85 to 1.92 Å (O–H···O 157 to 173°)", "Am": "9 O at 2.41 to 2.68 Å", "S": "4 O (2 at 1.47 and 2 at 1.49 Å)", "O1": "1 N at 1.23 Å", "O2, O4 and O7": "1 S at 1.47 to 1.49 Å and 1 Am at 2.41 to 2.68 Å", "O3 and O5": "2 H at 0.97 Å (107 to 108° apart) and 1 Am at 2.42 to 2.49 Å", "O6": "1 N at 1.26 Å and 1 Am at 2.57 Å"}, "shortest_distances_of_other_pairs_Å": {"N–Am": 2.99}, "lowest_mixture_of_other_formulas": [{"formula": "Am(NO3)3·6H2O", "space_group": "P-1", "share_of_atoms": 0.544, "formation_energy_eV_per_atom": -1.044, "structure_is_by_analogy": true}, {"formula": "Am2(SO4)3·8H2O", "space_group": "C2/c", "share_of_atoms": 0.27, "formation_energy_eV_per_atom": -1.54, "structure_is_by_analogy": true}, {"formula": "Am2(SO4)3", "space_group": "C2/c", "share_of_atoms": 0.186, "formation_energy_eV_per_atom": -2.173, "structure_is_by_analogy": true}], "energy_above_that_mixture_meV_per_atom": -5}, "notes_on_the_results": {"notes": ["The lowest orders that were compared lie within 1 meV per magnetic atom of each other, so in this method the crystal would order only below about 10 K, if at all, unless other pairs of spins couple more strongly.", "Through its 3 O, N shares an edge with 1 Am. Through its 9 O, Am shares edges with 1 N and 1 S, and corners with 2 S. Through its 4 O, S shares an edge with 1 Am, and corners with 2 Am.", "The strongest bonds, judged by their lengths, form chains, and the shortest contact between those is H–O at 1.85 Å. Between atoms other than H it is O–O at 2.82 Å.", "The formation energy is relative to N₂ molecules, H₂ molecules, double hcp Am (antiferromagnetic in r²SCAN+rVV10, unlike the real metal), orthorhombic S₈ and O₂ molecules.", "The relaxed crystal is itself among the listed phases, one built by analogy with a form of NH₆NdSO₁₀.", "The magnetic order is undecided, since the lowest states are too close to rank with confidence.", "The band gap is direct, at a point near k = (0.5, 0.39, 0). Both edges of the gap belong to the majority spin. The conduction bands are as low at a point near k = (0.15, 0.36, −0.18), to within 0.01 eV. r²SCAN puts the filled 5f levels of americium too high and the empty ones too low, so the real gap may be much wider than r²SCAN's, as it was by 1.5 to 2 eV in our tests of three dioxides. Here k is in the reciprocal axes of the conventional cell.", "Spin–orbit coupling changes the gap by at most a third, and on average narrows the direct gaps by under a third of the least one, so the bands are taken not to be inverted by it."]}, "run_times": {"relaxation_and_ground_state": ["r²SCAN+rVV10 single point, 15 runs (spin-polarised): from 15 s (38 atoms, 36 k-points, light settings) to 2.1 min (38 atoms, 128 k-points) on 16 vCPUs, summing to 13 min.", "r²SCAN+rVV10 relaxation, 3 runs (spin-polarised): from 2.4 min (38 atoms, 120 k-points, 2 steps) to 8.3 min (38 atoms, 60 k-points, 14 steps) on 16 vCPUs (Intel Xeon), summing to 15 min.", "r²SCAN+rVV10 single point with band energies, 3 runs (38 atoms, spin-polarised): from 53 s (36 k-points, bands at 20 k-points) to 2.5 min (120 k-points, bands at 118 k-points) on 16 vCPUs (Intel Xeon), summing to 5.6 min.", "r²SCAN+rVV10+SOC single point with band energies, 2 runs (38 atoms, 36 k-points): 7.9 min (bands at 20 k-points) and 46 min (with a search for the band edges over many further k-points) on 16 vCPUs (Intel Xeon).", "Together these used 23 vCPU-hours."]}}